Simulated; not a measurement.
{"film": "amorphous In–Ga–Zn oxide (In:Ga:Zn = 2:1:2)", "defect": "one or two trapped holes", "series": "Trapped holes in amorphous In–Ga–Zn oxide (In:Ga:Zn = 2:1:2), from site to site", "method": "Plane-wave PAW DFT in our DFT code, at the one k-point (¼, ¼, ¼) and at the film's own fixed lattice. r²SCAN found the structures, with the middle of a smooth cutoff at 330 eV in the searches and then at 540 eV. HSE06, DD-PBE0 and HISS are single points at those structures, at 510 eV. DD-PBE0 has 1/ε∞ = 0.265 of exact exchange, by the film's calculated ε∞, and HISS is a double range-separated hybrid. An even number of electrons was relaxed without spin, and then tested for a lower magnetic state in r²SCAN, but not in the hybrids. \"HSE06, relaxed\" is no single point, but has each structure converged again in HSE06. At each charge DFT relaxed starting structures about the site. Where a first round of those gave a form of the wanted sort, with an even number of electrons, a learned potential proposed more. The lowest form of that sort was taken, which needn't be the lowest in the cell. Where hops were searched, it then settled, step by step, into any lower minimum that it reaches with its charge kept, either over less than 0.2 eV or, if that minimum is no hop away, by a way no higher than its lowest hop. The film wasn't annealed about it. No atom comes or goes, and charge 0 is the perfect film. At +2 two O are bonded, as a peroxide. The first starts lay within about 3.5 Å of the chosen O, and were followed wherever they relaxed to. At +1 one hole is trapped, within 4.2 Å of the chosen O, and may lie on other atoms. A single hole counts as trapped if two atoms have at least 0.45 of its spin in r²SCAN, by Hirshfeld's moments. r²SCAN tends to spread a hole, and to distort the film too little about it. It may find none where a hybrid would, and the hybrids' single points may bind one too weakly. That, or a missed form, would make the correlation energy U too low. So a hole was also relaxed in HSE06 directly, with the metals pushed back from one O near the defect, and the spin set there. It began from r²SCAN's lowest minimum, or from the form with no hole, and r²SCAN's starts may include its result. In \"HSE06, relaxed\", levels and comparisons between sites take the lower of the two forms, unless that hole went over 4.2 Å away. Where it's over 0.1 eV the lower, those comparisons leave out the other methods' values that involve this charge, as a film's means always do. They leave out those values in every method where HSE06's hole didn't stay at the defect, and r²SCAN's lies over 0.2 eV above one that spread or went elsewhere. A formation energy has the Fermi level at the same method's conduction edge and has Kumagai and Oba's correction for a charge's images. A level (q/q′) is the Fermi level at which those charges' lowest forms tie. Unless they say otherwise, levels are counted from the same method's conduction edge in the perfect cell, with its atoms at rest, so a positive one is in the band. The valence edge is that cell's highest filled level, and a level under it means that the holes would rather be in the band. Two charges' forms may lie at different places, and what is calculated from both then includes the energy of that move. The edges are from a 2×2×2 mesh through Γ. Electrons that spread over more than a quarter of the atoms are the band's, and give no value. Atoms' charges and spins, lengths and harmonic wavenumbers are r²SCAN's, the last with all but the defect's own atoms held. A free energy adds the ideal gases, those atoms' modes and an O₂'s spin states, less the chosen O's three modes for each O of the film that those atoms include or replace, and no other change in the film's vibrations or edges. To see whether the glass itself had relaxed, each of r²SCAN's forms was undone and relaxed, which can miss a gain. A form one hop away wasn't, and may include one. It's the end of a hop that was recorded, and others may end lower. In, Ga and Zn count as bonded to O, F or N within 2.65, 2.35 and 2.5 Å, and to Cl within 0.35 more. Two anions are bonded within 2.1 Å, or 2.3 with Cl. A metal's count of O leaves out an added O₂. Its bond to O is broken or made if it passes that length by 0.15 Å on both sides. Coordinates are in Å from the middle of the defect's anions, or from the O that has most of a lone hole, as are a form's distances to the chosen site and to other forms. The film's change leaves out any atom that is added or taken out, with its bonds.", "film's_making": "The film is modelled by 7 cubic, periodic and stoichiometric cells of 161 atoms, with no surface and no hydrogen of their own. A learned potential cooled each from a melt, at 10 K/ps from 1,900 to 700 K, at no pressure. 1 more of this film's cells was dropped for beginning to crystallise. r²SCAN relaxed the cells to zero pressure, though a cube keeps a shear stress of about 1 GPa, and aged them: it put a vacancy (neutral, and +2) or a proton at each O, or a hydride beside each metal atom, relaxed, undid that and relaxed again, and kept any form that was over 0.04 eV lower with no O–O or metal–metal bond. A wider search can still find lower ones. A sputtered or ALD film isn't made so, and its structure may differ.", "known_errors": "At 30 sites of ten such defects in three compositions, r²SCAN's search was repeated with up to twice the starts and other random shakes. Of their 55 forms, 51 kept their energy within 0.05 eV. The other four differed by 0.3 to 0.5 eV (20 to 35% of r²SCAN's mean gap), two each way, so a search can miss a lower form. In cells four times as large, relaxed again in r²SCAN at the lower cutoff and with no new search, 55 formation energies moved by 0.13 eV, and 39 levels by 0.12 (root mean squares; both about 9% of that gap). Those of charged added O, of two holes and of two trapped electrons moved by up to 0.5. One lone hole spread further there. At the same structures, 16 r²SCAN levels differed in VASP by 0.04 eV, and 47 formation energies by 0.08 (root mean squares; 3 and 6% of that gap). From each method's conduction edge, 27 two-electron levels of added O, and of N, F or Cl in an O's place, lay on average 0.60 eV higher in r²SCAN than in the RPA with G₀W₀'s edge, and 0.42 higher in HSE06 (20 and 14% of G₀W₀'s gap). DD-PBE0's and HISS's differed from the RPA's by 2 and 4% of it (root mean squares).", "lab_check": "No energy or level of this defect in an amorphous film was compared with a measurement, so those and their trends with composition are unchecked. We found no sound measured energy of a peroxide of In, Ga or Zn. In crystals, the enthalpies of making Li₂O₂, SrO₂ and BaO₂ from their metals' oxides and O₂ were compared with measured ones, at 298 K and with r²SCAN's harmonic modes. HSE06's were too high by 0.29 eV for each added O (a root mean square; 49% of their size), which misses our bar of 0.2 eV, DD-PBE0's by 49%, HISS's by 41% and r²SCAN's by 27%. HSE06's changes between metals were off by 17% of the measured changes, within our bar of 50%. In crystalline β-Ga₂O₃ a spin resonance is put down to a hole that traps itself on one O, though that is disputed. r²SCAN's search found none there, which is a miss. HSE06's direct relaxation was added after that, and so doesn't count, but traps one, with its level 0.14 eV (3% of the gap) over the valence edge. HSE06's gap of amorphous InGaZnO₄ is 21% under measured ones, and DD-PBE0's and HISS's are 8 to 9% over.", "cell": {"atoms": "In28 Ga14 Zn28 O91", "side_Å": 12.82, "film's_density_g/cm³": 6.03}, "site": "cell 6, site 80, an O that was chosen for having the largest share of its cell's highest filled level in r²SCAN", "that_O_in_the_perfect_film": {"its_metals_(and_how_many_O_each_has)": "Zn at 1.98 Å (4 O), In at 2.13 Å (6 O), In at 2.14 Å (5 O)", "Bader_charge_e": -1.31, "electron's_potential_energy_over_the_mean_at_O_eV": 0.95, "atoms_within_3.5_Å_of_it_xyz": "O 0.00 0.00 0.00; Zn 0.79 0.04 -1.82; In -0.41 -2.09 0.13; In -0.01 2.12 0.29; In -1.06 -0.06 2.46; O 0.40 2.04 -1.80; O -2.48 -0.78 1.09; O 1.37 -2.33 -0.88; O -0.03 -1.86 2.20; O 2.69 -0.20 1.33; O -0.54 1.93 2.27; O -0.57 -0.89 -2.98; O -2.02 2.69 0.01; In -3.21 0.99 0.29; O 2.87 -0.15 -1.95; Zn 1.86 -1.42 2.57"}, "cell's_gap_eV": {"r²SCAN": 1.3, "HSE06": 2.38, "DD-PBE0": 3.22, "HISS": 3.32, "HSE06, relaxed": 2.44}, "calculated_static_permittivity_in_the_correction": 13.2, "charges": [{"charge": "+2", "starting_structures": "46", "it_is": "a peroxide ion", "bonds": ["O–O at 1.495 Å"], "its_anions": [{"atom": "O", "its_metals_(and_how_many_O_each_has)": "Zn at 1.98 Å (4 O), In at 2.30 Å (6 O)", "Bader_charge_e": -0.68}, {"atom": "O", "its_metals_(and_how_many_O_each_has)": "Ga at 1.96 Å (4 O), In at 2.15 Å (5 O)", "Bader_charge_e": -0.71}], "from_the_chosen_site_Å": 2.63, "film's_change": {"furthest_move": "O by 1.91 Å", "move_over_0.5_Å": "1 O, 1 In and 1 Zn", "bonds_broken": "1 In–O and 1 Zn–O", "bonds_made": "2 In–O and 1 Zn–O"}, "atoms_within_3.5_Å_xyz": "O 0.16 0.35 0.64; O -0.16 -0.35 -0.64; In -2.24 -0.60 -0.19; Ga 0.22 0.81 -2.17; Zn 1.81 1.43 0.44; In 0.14 -1.21 2.34; O -1.60 -1.96 1.40; O 1.88 1.50 -1.69; O -2.66 1.20 0.69; O 2.05 -1.54 1.64; O -0.88 2.25 -1.88; O 2.39 -1.75 -1.34; O 1.05 3.09 0.98; Ga 2.18 -2.71 0.21", "its_own_atoms'_wavenumbers_cm⁻¹": [850, 536, 432, 342, 288, 205], "formation_energy_eV": {"r²SCAN": 1.8, "HSE06": 2.18, "DD-PBE0": 2.91, "HISS": 3.03, "HSE06, relaxed": 2.24}, "of_which_the_images'_correction_in_r²SCAN_eV": 0.44}, {"charge": "+1", "starting_structures": "11", "atoms_with_at_least_0.1_of_the_hole's_spin": [{"atom": "O", "its_metals_(and_how_many_O_each_has)": "Zn at 2.01 Å (4 O), In at 2.19 Å (6 O), In at 2.48 Å (5 O)", "Bader_charge_e": -0.82, "spin": 0.76}, {"atom": "O", "its_metals_(and_how_many_O_each_has)": "Zn at 1.96 Å (4 O), In at 2.02 Å (4 O), In at 2.13 Å (5 O)", "Bader_charge_e": -1.22, "spin": 0.1, "from_the_first_Å": 2.62}], "from_the_chosen_site_Å": 0.2, "film's_change": {"furthest_move": "In by 0.93 Å", "move_over_0.5_Å": "1 In", "bonds_broken": "1 In–O", "bonds_made": "2 In–O"}, "atoms_within_3.5_Å_xyz": "O 0.00 0.00 0.00; Zn 0.70 0.31 -1.86; In -0.49 -2.14 0.03; In -1.09 0.17 2.22; O 2.36 -0.05 1.13; O -2.46 -0.57 0.79; O -0.17 -1.73 2.10; O 0.26 2.23 -1.68; O 1.31 -2.31 -0.95; O -0.69 2.18 2.04; O -0.65 -0.70 -2.99; In -0.15 3.18 0.32; Zn 1.72 -1.31 2.49; In 3.06 -1.44 -0.32; O 2.74 -0.03 -2.03", "formation_energy_eV": {"r²SCAN": 1.18, "HSE06": 1.53, "DD-PBE0": 1.89, "HISS": 1.91}, "of_which_the_images'_correction_in_r²SCAN_eV": 0.12, "the_hole_as_it_relaxed_in_HSE06_directly,_with_that_method's_lengths_and_spins": {"atoms_with_at_least_0.1_of_the_hole's_spin": [{"atom": "O", "its_metals_(and_how_many_O_each_has)": "Zn at 2.02 Å (4 O), In at 2.19 Å (5 O), In at 2.55 Å (5 O)", "spin": 0.85}], "from_the_chosen_site_Å": 0.23, "from_the_other_charges'_forms_Å": {"+2": 2.6}, "film's_change": {"furthest_move": "In by 0.93 Å", "move_over_0.5_Å": "1 In and 1 O", "bonds_broken": "1 In–O and 1 Ga–O", "bonds_made": "2 In–O"}, "formation_energy_eV": {"HSE06, relaxed": 1.53}}}], "between_the_charges'_forms_in_r²SCAN_Å": {"+2 and +1": 2.7}, "levels_from_the_conduction_edge_eV": {"(+2/0)": {"r²SCAN": -0.9, "HSE06": -1.09, "DD-PBE0": -1.45, "HISS": -1.51, "HSE06, relaxed": -1.12}, "(+2/+1)": {"r²SCAN": -0.62, "HSE06": -0.65, "DD-PBE0": -1.02, "HISS": -1.12, "HSE06, relaxed": -0.72}, "(+1/0)": {"r²SCAN": -1.18, "HSE06": -1.53, "DD-PBE0": -1.89, "HISS": -1.91, "HSE06, relaxed": -1.53}}, "those_levels_over_the_valence_edge_eV": {"(+2/0)": {"r²SCAN": 0.4, "HSE06": 1.29, "DD-PBE0": 1.77, "HISS": 1.81, "HSE06, relaxed": 1.32}, "(+2/+1)": {"r²SCAN": 0.68, "HSE06": 1.73, "DD-PBE0": 2.2, "HISS": 2.21, "HSE06, relaxed": 1.73}, "(+1/0)": {"r²SCAN": 0.12, "HSE06": 0.85, "DD-PBE0": 1.34, "HISS": 1.41, "HSE06, relaxed": 0.92}}, "correlation_energy_U,_the_second_electron's_level_less_the_first's_eV": {"r²SCAN": -0.55, "HSE06": -0.88, "DD-PBE0": -0.86, "HISS": -0.79, "HSE06, relaxed": -0.81}, "repeats": [{"method": "r²SCAN in VASP 6.6.1, with its usual PAW potentials (In_d, Ga_d, Zn and O), at 600 eV and at the same k-point and structures. Where a filled level lies within 0.5 eV of the conduction edge, the lower of a singlet and a triplet is taken. A charged cell's PBEsol start warns of BRMIX, as it begins from neutral atoms. The gases, the alignment, the gap and the edge are VASP's own, the last two from a run at Γ alone.", "cell's_gap_eV": 1.27, "formation_energy_by_charge_eV": {"+2": 1.79}}], "notes": ["At charge +1, relaxing in HSE06 led to another structure, with a move of 0.6 Å, so that has no value.", "At charge +1, the film doesn't go back once the defect is undone, but in r²SCAN stays 0.23 eV over where it began."], "note_on_the_runs": "A run of rough relaxations has up to four, with the time of all and the steps of the longest.", "run_times": ["rough r²SCAN relaxations of a search, in our DFT code, 25 runs (161 atoms): 149 to 2,270 s each on 4 vCPUs (AMD EPYC, Intel Xeon).", "relaxations with a learned potential, and not DFT (161 atoms): 7 s on one shared H100.", "r²SCAN relaxation and single point, in our DFT code, 4 runs (161 atoms): 188 to 327 s each on 8 vCPUs (AMD EPYC, Intel Xeon).", "single points in HSE06, DD-PBE0, HISS, with the search for lower states, in our DFT code, 2 runs (161 atoms): 59 to 140 s each on one H100.", "HSE06 relaxation and single point, in our DFT code, 3 runs (161 atoms): 39 to 69 s each on one H100.", "r²SCAN force constants by finite differences, in our DFT code, 2 runs (161 atoms): 229 to 355 s each on 8 vCPUs (AMD EPYC).", "r²SCAN relaxation and single point, in our DFT code (161 atoms): 12 s on one H200.", "rough r²SCAN relaxations of a search, in our DFT code (161 atoms): 39 s on 8 vCPUs (AMD EPYC).", "single points in HSE06, DD-PBE0, HISS, with the search for lower states, in our DFT code (161 atoms): 44 s on one H200.", "HSE06 relaxation and single point, in our DFT code (161 atoms): 20 s on one H200.", "single points in r²SCAN, HSE06, DD-PBE0, HISS, with the search for lower states, in our DFT code (161 atoms): 153 s on one H200.", "single points in HSE06, with the search for lower states, in our DFT code (161 atoms): 38 s on one H200."]}